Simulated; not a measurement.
{"formula": "ZnO", "space_group": "P6_3mc", "property": "spin–orbit splittings at the band edges", "method": {"name": "r²SCAN with spin–orbit coupling", "program": "dft", "known_error": "In our tests on 11 semiconductors with no atom heavier than tellurium, r²SCAN's split-off energies were typically 5% under the measured ones (in Carrier and Wei, arXiv:cond-mat/0403409), while its gaps are usually too narrow, and its spin splittings have had only one test against measurement (Sakano et al., arXiv:1205.3005)."}, "notes": ["The bands, and so the gap, were made self-consistent with spin–orbit coupling, with no atom moved.", "The remaining notes are on the crystal's structure and ground state.", "A crystal with this formula and space group has been made, but this one began from another, predicted structure, and needn't have the same arrangement of atoms.", "The gap of an oxide of Zn, Cd, In or tetravalent Sn in r²SCAN is often half the real one."], "values": {"r²SCAN_gap_without_the_coupling_eV": 1.15, "r²SCAN_gap_with_the_coupling_eV": 1.13, "valence_top_at": "Γ", "conduction_bottom_at": "Γ", "valence_spin_splitting_meV": 0, "valence_spin_splitting_coefficient_α_eV_Å": "under 0.05", "conduction_spin_splitting_meV": 0, "conduction_spin_splitting_coefficient_α_eV_Å": "under 0.05"}, "measured": ["Measured on ZnO (wurtzite, P63mc): band gap 3.2 eV.", "Measured on ZnO (phase not stated): band gap 3.2 eV (probably optical gap).", "Measured on ZnO (wurtzite, P63mc): band gap 3.37 eV."], "structure": {"cell": {"a": 3.223, "c": 20.989}, "sites": [["Zn", "2a", 0, 0, 0], ["Zn", "2b", "1/3", "2/3", 0.1251], ["Zn", "2b", "1/3", "2/3", 0.3749], ["Zn", "2b", "1/3", "2/3", 0.7501], ["O", "2a", 0, 0, 0.094], ["O", "2b", "1/3", "2/3", 0.2191], ["O", "2b", "1/3", "2/3", 0.469], ["O", "2b", "1/3", "2/3", 0.8439]], "relaxed_in": "r²SCAN", "starting_structure": "a calculated one from the Open Quantum Materials Database"}, "ground_state": {"method": "r²SCAN", "program": "dft", "energy_above_hull_meV_per_atom": 7, "magnetic_order": "none"}, "notes_on_the_results": {"notes": ["Without the coupling, neither edge is a threefold level that lies clear of the other bands, so no split-off energy is given.", "Spins at the valence edge: the band's two branches lie within 1 meV of each other. Near Γ they have no splitting that is linear in k, or one with a coefficient under 0.05 eV Å.", "Spins at the conduction edge: the band's two branches lie within 1 meV of each other. Near Γ they have no splitting that is linear in k, or one with a coefficient under 0.05 eV Å.", "The remaining notes are on the crystal's structure and ground state.", "The crystal lies 7 meV per atom above another structure of this formula, a measured one (COD 2300450) in space group P6_3mc too but with its atoms arranged differently."]}, "run_times": {"this_property": ["r²SCAN+SOC single point with band energies (16 atoms, 98 k-points, with a search for the band edges over many further k-points): 25 s on 16 vCPUs (AMD EPYC)."]}}